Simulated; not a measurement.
{"formula": "TlLaZnTe3", "space_group": "Cmcm", "property": "orbital make-up of the electronic states", "method": {"name": "r²SCAN+rVV10, with Löwdin's projections of the states", "program": "our DFT code", "known_error": "In our tests on 61 crystals, our DFT code and VASP agreed within 0.05 eV on a centre and 1 point on a share nine times in ten, but another choice of orbitals often changes a share by 10 to 60% of itself, and typically moves a centre by 0.1 eV, or by 0.3 for an early metal's d and 0.7 for a metal's p."}, "notes": ["Our DFT code projects the states on free atoms' orbitals, made orthogonal by Löwdin's method, and our own script averages over energy, so counts and shares are approximate.", "A shell's centre is the mean energy of the middle 80% of its filled states, over all its element's atoms, and its marks are the means around their 10% and 90% points. Its count includes its share of the bonds, so a formally empty shell has one too.", "In our tests against measurement (in arXiv:1505.05245 and arXiv:2007.11150), r²SCAN put the d states of Zn and Cd 1.6 to 3.2 eV too high.", "Energies are from the valence-band top, and states are counted down to −12 eV, or −17 for Tl 6s, Tl 6p, La 5d, Zn 3d, Te 5s and Te 5p. A shell may have gaps between its marks, so its centre is a mean and needn't be a level. Weight in a distant band can pull a mark far out, and the centre too.", "The shares of the highest filled and the lowest empty state are means over any states that are degenerate with them. Those within 0.3 eV can differ, since a flatter band nearby can outweigh that state.", "The rest of the states lies in shells that aren't named, such as most elements' outer s, or in no orbital, as between the atoms. Most metals' empty p shells aren't projected on, so their neighbours' counts and shares take in part of that weight.", "The d shell of La is wide enough to take in part of the neighbours' states, so its weight in the filled states can be too high.", "The f shell of La is empty in the free atom, so its count is mixed in from other states, and its weight in the filled states depends much on the projection.", "r²SCAN puts the empty f levels of La too low, so their share of the lowest empty states can be too high.", "These states are calculated without spin–orbit coupling, which would split Te 5p and Tl 6p.", "The remaining notes are on the crystal's structure and ground state.", "The gap in r²SCAN+rVV10 is typically 20 to 30% too narrow, by our tests.", "With spin–orbit coupling a gap in r²SCAN+rVV10 is usually too narrow, so it needn't be nearer the real one than the gap without."], "values": {"filled_shells": {"Tl 6s": {"electrons_per_atom": 1.9, "centre_eV": -4.62, "lower_mark_eV": -5.6, "upper_mark_eV": -1.0}, "Tl 6p": {"electrons_per_atom": 1.1, "centre_eV": null, "lower_mark_eV": null, "upper_mark_eV": -1.1}, "La 5d": {"electrons_per_atom": 1.9, "centre_eV": null, "lower_mark_eV": null, "upper_mark_eV": -1.0}, "La 4f": {"electrons_per_atom": 0.2, "centre_eV": -1.03, "lower_mark_eV": -3.7, "upper_mark_eV": -0.4}, "Zn 3d": {"electrons_per_atom": 10.0, "centre_eV": -6.89, "lower_mark_eV": -7.0, "upper_mark_eV": -6.8}, "Te 5s": {"electrons_per_atom": 1.8, "centre_eV": -10.44, "lower_mark_eV": -11.1, "upper_mark_eV": -8.1}, "Te 5p": {"electrons_per_atom": 4.6, "centre_eV": -1.81, "lower_mark_eV": -4.1, "upper_mark_eV": -0.6}}, "shares_within_0.3_eV_of_the_valence_band_top_percent": {"Te 5p": 76, "Tl 6s": 11, "La 4f": 5, "La 5d": 3, "Tl 6p": 1, "Te 5s": 1, "Zn 3d": 1, "the rest": 2}, "shares_within_0.3_eV_of_the_conduction_band_bottom_percent": {"La 5d": 47, "Te 5p": 13, "Tl 6p": 13, "La 4f": 7, "Te 5s": 2, "the rest": 18}, "shares_of_the_highest_filled_state_percent": {"Te 5p": 76, "Tl 6s": 14, "La 4f": 6, "Te 5s": 1, "La 5d": 1, "Zn 3d": 1, "the rest": 2}, "shares_of_the_lowest_empty_state_percent": {"La 5d": 18, "Tl 6p": 17, "Te 5p": 14, "La 4f": 8, "Te 5s": 6, "Tl 6s": 1, "the rest": 37}}, "structure": {"cell": {"a": 4.469, "b": 15.05, "c": 12.036}, "sites": [["Tl", "4c", 0, 0.2468, 0.25], ["La", "4a", 0, 0, 0], ["Zn", "4c", 0, 0.537, 0.25], ["Te", "4c", 0, 0.9277, 0.25], ["Te", "8f", 0, 0.3589, 0.5725]], "relaxed_in": "r²SCAN+rVV10", "starting_structure": "a calculated one from the Open Quantum Materials Database"}, "ground_state": {"method": "r²SCAN+rVV10", "program": "our DFT code", "energy_above_hull_meV_per_atom": 31, "magnetic_order": "none"}, "notes_on_the_results": {"notes": ["Part of Tl 6p lies far down, among the s bands, which pull its lower mark down to −10.6 eV, and can pull its centre too, which comes out at −3.76 eV, so neither is given as a value.", "Part of La 5d lies far down, among the s bands, which pull its lower mark down to −9.3 eV, and can pull its centre too, which comes out at −2.63 eV, so neither is given as a value."]}, "run_times": {"this_property": ["Our DFT code, r²SCAN+rVV10 single point with density of states (12 atoms, 108 k-points, 845-point k-mesh for the density of states): 72 s on 16 vCPUs (Intel Xeon)."]}}